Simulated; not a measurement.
{"formula": "CaPd4ZnSn2", "space_group": "R-3m", "property": "relaxed structure and formation energy", "method": {"name": "r²SCAN", "program": "dft", "known_error": "On alloys and other crystals with few anions or none in our tests, it missed measured formation enthalpies by 0.05 eV per atom and volumes by 1.5% on average. Its competing phases and elements may have used any of our builds. Put on one zero, their energies agreed within 0.13 meV per atom in nine of ten, but about one magnetic run in fifty ended in another state."}, "notes": ["The values with spin–orbit coupling rest on a further run, with no atom moved. All the others leave it out.", "The hull is built from a list of measured and predicted phases of these elements, in the same method. Most of those were relaxed by a learned potential and then loosely by DFT, which in a few left the potential's cell as it was.", "In our tests the cohesive energies of 22 transition metals missed by 0.4 eV per atom on average, and a compound carries its elements' errors in proportion.", "The states at the Fermi level are averaged over about 0.1 eV.", "A label such as Pd1 counts that element's sites, in the structure's order.", "Our list of phases has no other structure of this formula, so none was compared.", "r²SCAN puts grey tin, the reference for Sn, about 0.1 eV per atom too far below white tin, the metal (against the real difference in Mehl et al., arXiv:2010.07168). So a metal's formation energy can be about 0.1 eV too high for each Sn atom, as our fit to measured intermetallics also finds, with a wide scatter. That changes its energy above the hull only where elemental Sn is a competing phase."], "structure": {"cell": {"a": 4.532, "c": 24.696}, "sites": [["Ca", "3a", 0, 0, 0], ["Pd", "6c", 0, 0, 0.1327], ["Pd", "6c", 0, 0, 0.3993], ["Zn", "3b", 0, 0, 0.5], ["Sn", "6c", 0, 0, 0.2456]], "relaxed_in": "r²SCAN", "before_relaxation": {"source": "a calculated one from the Alexandria database", "space_group": "R-3m", "cell": {"a": 4.587, "c": 24.425}, "sites": [["Ca", "3a", 0, 0, 0], ["Pd", "6c", 0, 0, 0.1316], ["Pd", "6c", 0, 0, 0.3965], ["Zn", "3b", 0, 0, 0.5], ["Sn", "6c", 0, 0, 0.2473]]}}, "values": {"formation_energy_eV_per_atom": -0.614, "energy_above_hull_meV_per_atom": 61, "cohesive_energy_eV_per_atom": 3.92, "band_gap_eV": 0.0, "states_at_fermi_level_per_eV_per_atom": 0.37, "unenhanced_sommerfeld_coefficient_mJ_per_K2_per_mol_of_atoms": 0.88, "density_g_per_cm3": 8.71, "volume_Å3_per_atom": 18.31, "magnetic_order": "none", "formation_energy_with_spin_orbit_eV_per_atom": -0.609, "band_gap_with_spin_orbit_eV": 0.0, "states_at_fermi_level_with_spin_orbit_per_eV_per_atom": 0.38, "dimensions_of_bonding": 3, "is_polar": false, "nearest_neighbours_Å": {"Pd–Zn": 2.49, "Pd–Sn": 2.67, "Ca–Pd": 3.08}, "neighbours": {"Ca": "8 Pd (6 at 3.08 and 2 at 3.28 Å) and 6 Sn at 3.40 Å", "Pd1": "3 Zn at 2.75 Å, 4 Sn (1 at 2.79 and 3 at 2.84 Å), 6 Pd (3 at 3.09 and 3 at 3.11 Å) and 1 Ca at 3.28 Å", "Pd2": "1 Zn at 2.49 Å, 3 Sn at 2.67 Å, 3 Ca at 3.08 Å and 3 Pd at 3.09 Å", "Zn": "8 Pd (2 at 2.49 and 6 at 2.75 Å) [cube]", "Sn": "7 Pd (3 at 2.67, 1 at 2.79 and 3 at 2.84 Å), 3 Zn at 3.26 Å and 3 Ca at 3.40 Å"}, "lowest_mixture_of_other_formulas": [{"formula": "CaPd3Sn2", "space_group": "Pnma", "share_of_atoms": 0.75, "formation_energy_eV_per_atom": -0.701, "structure_is_by_analogy": true}, {"formula": "PdZn", "space_group": "P4/mmm", "share_of_atoms": 0.25, "formation_energy_eV_per_atom": -0.596, "structure_is_from": "the Materials Project"}], "energy_above_that_mixture_meV_per_atom": 61}, "notes_on_the_results": {"notes": ["DFT reaches this structure both by itself and after a learned potential has taken the relaxation's first steps. No distortion of lower symmetry was looked for, except any that an order of spins or orbitals brings, so the crystal may be unstable against one.", "The formation energy is relative to fcc Ca, fcc Pd (ferromagnetic in r²SCAN, unlike the real metal; the moments lower that metal by about 10 meV per Pd atom), hcp Zn and grey Sn.", "No lower state came from starting with parallel spins."]}, "run_times": {"relaxation_and_ground_state": ["The learned potential PET-MAD, first guess at the structure, which DFT may not use (8 atoms): 10 s on 4 vCPUs (Intel Xeon).", "r²SCAN single point, 6 runs (8 atoms): from 9 s (64 k-points, spin-polarised) to 19 s (722 k-points) on 4 vCPUs (AMD EPYC), summing to 78 s.", "r²SCAN relaxation, 2 runs (8 atoms): 14 s (338 k-points, 6 steps) and 15 s (722 k-points, 5 steps) on 16 vCPUs (AMD EPYC).", "r²SCAN relaxation (8 atoms, 108 k-points, 5 steps): 7 s on 4 vCPUs (AMD EPYC).", "r²SCAN single point with band energies (8 atoms, 392 k-points, bands at 180 k-points): 10 s on 16 vCPUs (AMD EPYC).", "r²SCAN single point with density of states (8 atoms, 196 k-points, 1,568-point k-mesh for the density of states): 16 s on 4 vCPUs (AMD EPYC).", "r²SCAN+SOC single point with density of states (8 atoms, 196 k-points, 1,568-point k-mesh for the density of states): 27 s on 16 vCPUs (AMD EPYC).", "Together these used 25 vCPU-minutes."]}}